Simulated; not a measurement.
{"formula": "Rb2CePd3S6", "space_group": "Fmmm", "property": "electric field gradients and quadrupole couplings", "method": {"name": "r²SCAN+rVV10", "program": "dft", "known_error": "In our tests on 74 crystals, 83 quadrupole couplings of various elements lay typically 10% from the measured ones, and within 25% four times in five, though small ones can be far off."}, "notes": ["The gradients are for atoms at rest. Vzz is the tensor's principal value of largest size. A coupling is the size of eQVzz/h, for the isotope's tabulated quadrupole moment Q (Stone, IAEA, INDC(NDS)-0833, 2021). A site's number counts its element's sites in the structure's order.", "Spin–orbit coupling is left out, which can move the gradients at and beside Ce. In our tests it moved some heavy elements' by next to nothing, and Bi's in Bi₂Se₃ by over half.", "The remaining notes are on the crystal's structure and ground state.", "r²SCAN leaves the 4f electron of trivalent Ce at the Fermi level, which can make an insulator a metal. A partly filled 4f shell has several states in r²SCAN, and a calculation can end in one that is up to 0.1 eV per atom above the lowest."], "caution": "Some of these results are doubtful; see the notes after them.", "structure": {"cell": {"a": 9.781, "b": 14.294, "c": 16.963}, "sites": [["Rb", "8f", 0.25, 0.25, 0.25], ["Rb", "8h", 0, 0.2037, 0], ["Ce", "8i", 0, 0, 0.3313], ["Pd", "8g", 0.3241, 0, 0], ["Pd", "16n", 0.1606, 0, 0.1558], ["S", "16m", 0, 0.1118, 0.1972], ["S", "32p", 0.1933, 0.1128, 0.4005]], "relaxed_in": "r²SCAN+rVV10", "starting_structure": "a guess, made by putting other elements into another crystal's structure, and relaxing or resizing it with learned potentials"}, "values": {"sites": {"Rb1": {"Vzz_1e21_V_per_m2": 0.67, "asymmetry": 0.83, "Vzz_axis": "along a", "isotope": "87Rb", "quadrupole_coupling_size_MHz": 2.15, "highest_NQR_line_MHz": 1.19}, "Rb2": {"Vzz_1e21_V_per_m2": 1.97, "asymmetry": 0.02, "Vzz_axis": "along b", "isotope": "87Rb", "quadrupole_coupling_size_MHz": 6.36, "highest_NQR_line_MHz": 3.18}, "Ce": {"Vzz_1e21_V_per_m2": -6.96, "asymmetry": 0.16}, "Pd1": {"Vzz_1e21_V_per_m2": null}, "Pd2": {"Vzz_1e21_V_per_m2": null}, "S1": {"Vzz_1e21_V_per_m2": -10.2, "asymmetry": 0.12, "isotope": "33S", "quadrupole_coupling_size_MHz": 17.1, "highest_NQR_line_MHz": 8.55}, "S2": {"Vzz_1e21_V_per_m2": -10.7, "asymmetry": 0.12, "isotope": "33S", "quadrupole_coupling_size_MHz": 17.9, "highest_NQR_line_MHz": 8.98}}}, "ground_state": {"method": "r²SCAN+rVV10", "program": "dft", "energy_above_hull_meV_per_atom": 0, "magnetic_order": "none"}, "notes_on_the_results": {"notes": ["In 10²¹ V/m², Vzz comes out as +3.24 (asymmetry 0.79) at Pd1 and +3.0 (asymmetry 0.65) at Pd2. That isn't given as a value, since it's what is left of large parts that cancel, on which our codes have disagreed.", "Where the asymmetry is near 1, Vzz's sign and axis say little.", "The remaining notes are on the crystal's structure and ground state.", "At its size, the gap in r²SCAN+rVV10 is typically 20 to 40% too narrow, by our tests, and can be under half the real one.", "Its Ce comes out tetravalent, with no moment, which is doubtful in a compound without N, O, F or Cl: in our tests Ce was trivalent in all 30 such compounds that had a gap and a measured structure, though most of their formulas ask for that. So the real crystal, if it exists, may have moments on Ce, and then a narrower gap or none, whatever the method's usual error."]}, "run_times": {"this_property": ["r²SCAN+rVV10 single point with electric field gradients (24 atoms, 72 k-points): 58 s on 16 vCPUs (Intel Xeon)."]}}